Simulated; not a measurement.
{"formula": "MgNpS3", "space_group": "P2_1/m", "property": "refractive index and optical absorption", "method": {"name": "r²SCAN by independent particles, moved to HSE06's gap, without excitons, local fields, phonons or spin–orbit coupling", "program": "dft", "known_error": "We have no test on magnets, and in our tests on 54 other crystals with direct gaps over 1.2 eV, it missed the refractive index measured below the gap by 3% on average."}, "notes": ["Spin–orbit coupling, which is left out, splits a partly filled f shell, and may change the gap and this spectrum markedly.", "The onsets share the error of HSE06's gap. We have no test on such magnets, and in our tests on four magnetic dioxides of actinides HSE06 missed the measured gap by 0.3 eV on average.", "The remaining notes are on the crystal's structure and ground state.", "A partly filled 5f shell has several states in r²SCAN, and a calculation can end in one that is up to 0.1 eV per atom above the lowest, with another gap and another ranking of the magnetic orders.", "The ground state's moments on neptunium are the spins alone, without the orbital moments that spin–orbit coupling brings. The real moments on neptunium, and their order, may be quite different, or they may vanish.", "r²SCAN puts the filled 5f levels of neptunium too high and the empty ones too low, so the real gap may be much wider than r²SCAN's.", "r²SCAN can choose the wrong magnetic order, or give one to a crystal that really has none."], "caution": "Some of these results are doubtful; see the notes after them.", "structure": {"cell": {"a": 7.287, "b": 3.813, "c": 7.585, "beta": 95.39}, "sites": [["Mg", "2e", 0.1334, 0.25, 0.1637], ["Np", "2e", 0.6213, 0.25, 0.2711], ["S", "2e", 0.1033, 0.25, 0.8264], ["S", "2e", 0.3085, 0.25, 0.4703], ["S", "2e", 0.618, 0.25, 0.8812]], "relaxed_in": "r²SCAN", "starting_structure": "a calculated one from the Alexandria database"}, "values": {"refractive_index_at_long_wavelengths": 2.95, "electronic_permittivity": 8.69, "refractive_index_at_589_nm": 2.83, "refractive_index_at_589_nm_by_polarisation": {"at 19° from c": 2.53, "at 22° from b": 2.96, "at 30° from a": 3.03}, "birefringence_at_long_wavelengths": 0.423, "birefringence_at_589_nm": 0.495, "abbe_number": null, "onset_of_direct_absorption_at_1_per_μm_eV": 1.24, "onset_above_band_gap_eV": 0.1, "onset_of_direct_absorption_at_10_per_μm_eV": 1.64, "direct_absorption_at_589_nm_per_μm": 15, "efficiency_of_an_ideal_solar_cell_0.5_μm_thick_by_direct_absorption_percent": 29.6}, "ground_state": {"method": "r²SCAN", "program": "dft", "energy_above_hull_meV_per_atom": 63, "magnetic_order": "antiferromagnetic"}, "notes_on_the_results": {"notes": ["Every transition is moved up by 0.80 eV, which makes the least direct gap 1.22 eV, as in HSE06. The band gap in HSE06 is 1.15 eV, and without phonons nothing is absorbed between the two.", "The transition across r²SCAN's least direct gap is weak: its Kane energy 2|p|²/m is 0.21 eV, as a mean over polarisations. No transition at that point up to 3.0 eV higher has a mean Kane energy of 1 eV.", "Some polarisation reaches 1 per μm at 1.22 eV, and at 1.53 eV all of them do, a spread of 0.31 eV. The first polarisation lies at 40° from c and the last at 36° from a, 87° apart.", "Up to 8 eV, the mean ε₂, smoothed by 0.1 eV, has peaks of 5.8 at 1.8 eV, 5.7 at 3.2 eV and 9.5 at 7.3 eV.", "Light of 589 nm lies above the direct gap, so the index there is the real part of a complex one, which we haven't tested and which can change fast with the wavelength. The mean index doesn't rise from 656 nm to 486, where it is 3.03 and 2.88, so it has no Abbe number.", "Sunlight (AM1.5G) offers 42.6 mA/cm² above the band gap of 1.15 eV, of which a film 500 nm thick on a mirror, with no reflection at its front, absorbs 37.8 by direct transitions. With only the radiative loss of a perfect absorber with that gap, a film's efficiency would be 29.6%. That is as uncertain as the absorption near the edge.", "The shift exceeds the gap that it corrects, so the strength of the absorption near the edge is uncertain. Where that absorption is strong, the index is uncertain too, even at long wavelengths. In a magnet one shift for all transitions is crude, and those within an ion's own shell, which colour many such crystals, are missing. With Np, spin–orbit coupling could lower the edge by anything from almost nothing to about 1.2 eV, and no value from this spectrum is corrected for that. If p, d or f levels of Np form a band edge, spin–orbit coupling mixes them, which can brighten a weak or forbidden transition, though not one that parity forbids, and can shrink the spread between polarisations. r²SCAN misplaces the f levels of Np, so the transitions from or to them are unreliable."]}, "run_times": {"this_property": ["HSE06 single point with band energies, 2 runs (20 atoms, 3×3×3 k-mesh, bands at 9 k-points, spin-polarised): 18 to 24 min each on 16 vCPUs.", "PBEsol+U single point, 2 runs (20 atoms, 8 k-points, spin-polarised): 20 s to 4.3 min each on 4 vCPUs (Intel Xeon).", "PBEsol+U search for the lowest filling of the orbitals (20 atoms, 8 k-points, spin-polarised, light settings): 4.8 min on 4 vCPUs (Intel Xeon).", "r²SCAN single point with independent-particle optics, 2 runs (20 atoms, 120 k-points, spin-polarised): 2.1 min (1 k-point for the optics, 73 empty bands) and 41 min (128 empty bands, k·p interpolation between the k-points) on 16 vCPUs (Intel Xeon).", "Together these used 23 vCPU-hours."]}}